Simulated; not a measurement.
{"formula": "C14H38N4NiO10", "space_group": "P-1", "property": "orbital make-up of the electronic states", "method": {"name": "r²SCAN+rVV10, with Löwdin's projections of the states", "program": "our DFT code", "known_error": "In our tests on 61 crystals, our DFT code and VASP agreed within 0.05 eV on a centre and 1 point on a share nine times in ten, but another choice of orbitals often changes a share by 10 to 60% of itself, and typically moves a centre by 0.1 eV, or by 0.3 for an early metal's d and 0.7 for a metal's p."}, "notes": ["Our DFT code projects the states on free atoms' orbitals, made orthogonal by Löwdin's method, and our own script averages over energy, so counts and shares are approximate.", "A shell's centre is the mean energy of the middle 80% of its filled states, over all its element's atoms, and its marks are the means around their 10% and 90% points. Its count includes its share of the bonds, so a formally empty shell has one too.", "Energies are from the valence-band top, and states are counted down to −12 eV. A shell may have gaps between its marks, so its centre is a mean and needn't be a level. Weight in a distant band can pull a mark far out, and the centre too.", "The shares of the highest filled and the lowest empty state are means over any states that are degenerate with them. Those within 0.3 eV can differ, since a flatter band nearby can outweigh that state.", "The rest of the states lies in shells that aren't named, such as most elements' outer s, or in no orbital, as between the atoms. Most metals' empty p shells aren't projected on, so their neighbours' counts and shares take in part of that weight.", "The remaining notes are on the crystal's structure and ground state.", "Without a U, the gap in r²SCAN+rVV10 of a compound with moments on an open d shell can be several times too narrow.", "r²SCAN+rVV10 can choose the wrong magnetic order, or give one to a crystal that really has none."], "caution": "Some of these results are doubtful; see the notes after them.", "structure": {"cell": {"a": 6.904, "b": 8.768, "c": 9.155, "alpha": 73.03, "beta": 79.16, "gamma": 83.8}, "sites": [["N", "2i", 0.0163, 0.0218, 0.2163], ["N", "2i", 0.0965, 0.7625, 0.0512], ["H", "2i", 0.0399, 0.0948, 0.544], ["H", "2i", 0.0665, 0.7866, 0.6792], ["H", "2i", 0.0317, 0.6395, 0.4442], ["H", "2i", 0.1011, 0.3239, 0.048], ["H", "2i", 0.0927, 0.5403, 0.2228], ["H", "2i", 0.1356, 0.3458, 0.7835], ["H", "2i", 0.1436, 0.5917, 0.9212], ["H", "2i", 0.161, 0.0332, 0.2209], ["H", "2i", 0.2076, 0.1272, 0.6529], ["H", "2i", 0.224, 0.7467, 0.3162], ["H", "2i", 0.2469, 0.7642, 0.0406], ["H", "2i", 0.2545, 0.8532, 0.7474], ["H", "2i", 0.3608, 0.1427, 0.9522], ["H", "2i", 0.4409, 0.9129, 0.3928], ["H", "2i", 0.4294, 0.0974, 0.3531], ["H", "2i", 0.4561, 0.3192, 0.0807], ["H", "2i", 0.4003, 0.0217, 0.851], ["H", "2i", 0.4591, 0.3763, 0.6577], ["H", "2i", 0.4848, 0.4001, 0.9028], ["Ni", "1a", 0, 0, 0], ["C", "2i", 0.0236, 0.6618, 0.2071], ["C", "2i", 0.0515, 0.1161, 0.6544], ["C", "2i", 0.0551, 0.7021, 0.9269], ["C", "2i", 0.0656, 0.7296, 0.3328], ["C", "2i", 0.0981, 0.8289, 0.7736], ["C", "2i", 0.4814, 0.376, 0.3596], ["C", "2i", 0.4907, 0.4918, 0.5756], ["O", "2i", 0.3013, 0.0581, 0.9274], ["O", "2i", 0.4165, 0.0087, 0.3098], ["O", "2i", 0.467, 0.2953, 0.9809], ["O", "2i", 0.4704, 0.2355, 0.4462], ["O", "2i", 0.4674, 0.4163, 0.2172]], "relaxed_in": "r²SCAN+rVV10", "starting_structure": "a measured one from the Crystallography Open Database"}, "values": {"filled_shells": {"N 2p": {"electrons_per_atom": 3.7, "centre_eV": -6.16, "lower_mark_eV": -10.2, "upper_mark_eV": -2.4}, "H 1s": {"electrons_per_atom": 0.6, "centre_eV": -7.08, "lower_mark_eV": -10.6, "upper_mark_eV": -4.0}, "Ni 3d": {"electrons_per_atom": 8.3, "centre_eV": -2.06, "lower_mark_eV": -4.9, "upper_mark_eV": -1.0}, "C 2p": {"electrons_per_atom": 2.7, "centre_eV": -6.58, "lower_mark_eV": -9.5, "upper_mark_eV": -3.8}, "O 2p": {"electrons_per_atom": 4.9, "centre_eV": -5.37, "lower_mark_eV": -9.4, "upper_mark_eV": -2.8}}, "shares_within_0.3_eV_of_the_valence_band_top_percent": {"N 2p": 44, "Ni 3d": 36, "H 1s": 8, "C 2p": 3, "the rest": 7}, "shares_within_0.3_eV_of_the_conduction_band_bottom_percent": {"C 2p": 69, "O 2p": 26, "H 1s": 1, "the rest": 4}, "shares_of_the_highest_filled_state_percent": {"N 2p": 45, "Ni 3d": 35, "H 1s": 8, "C 2p": 4, "O 2p": 1, "the rest": 7}, "shares_of_the_lowest_empty_state_percent": {"C 2p": 68, "O 2p": 26, "H 1s": 1, "the rest": 4}, "other_spins_edge_below_the_valence_band_top_eV": 1.14, "other_spins_edge_above_the_conduction_band_bottom_eV": 0.0, "top_and_bottom_have_opposite_spins": true}, "ground_state": {"method": "r²SCAN+rVV10", "program": "our DFT code", "energy_above_hull_meV_per_atom": 85, "magnetic_order": "ferromagnetic", "kind_of_order_is_decided_in_this_method": false}, "notes_on_the_results": {"notes": ["What a shell has below the lowest energy that is counted, as in the 2s bands of N, O and F, is left out, so its count can be short. That limit may run through a band here, so the marks and centres of N 2p and H 1s may depend on it.", "The remaining notes are on the crystal's structure and ground state.", "The magnetic order is undecided, since the lowest states are too close to rank with confidence."]}, "run_times": {"this_property": ["Our DFT code, r²SCAN+rVV10 single point with density of states (67 atoms, 36 k-points, 392-point k-mesh for the density of states, spin-polarised): 5.2 min on 16 vCPUs (AMD EPYC)."]}}